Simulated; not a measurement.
{"material": "amorphous Al₀.₈La₀.₂O₁.₅ on Ge", "family": "amorphous insulators on silicon, germanium and other cubic channels", "design": {"channel": "Ge", "host": "Al", "guest": "La", "share": 0.2, "nitrogen": 0}, "what": "one periodic stack of amorphous Al₀.₈La₀.₂O₁.₅ and Ge(001), with two interfaces", "formula": "Al45La11Ge88O100", "method": "A stack is periodic, with two abrupt interfaces on Ge(001), and has no native oxide, interlayer, hydrogen or fixed charge. The insulator has just enough extra anions to take the electrons of the faces' cut bonds. The insulator was melted and quenched between the faces by the learned potential PET-MAD, with every mass set to 25 u, under restraints that keep the channel whole, its back bonds free of anions, the anions apart and the film unpolarised. Then r²SCAN relaxed it for up to about eight steps at one k-point, with the channel's inner planes held, and lined up the two sides by the potentials at their atoms. The insulator's edges are medians over 6 cells of the glass alone, which PET-MAD quenched and r²SCAN relaxed. They are from PBE0 with 1/ε∞ of exact exchange, in one snapshot of PET-MAD's zero-point and 300 K vibrations. The channel's edges are HSE06's at r²SCAN's lattice, with the valence edge raised as spin–orbit coupling raises r²SCAN's. The code is our DFT code, but for the channel's lattice and spin–orbit shift and the glass's ε∞, which are VASP's.", "check_against_measurements": {"summary": "This method failed its check, against internal photoemission from one group on 12 channels and photoemission from seven groups on silicon. Between channels, a change in the insulator's conduction edge over the channel's valence edge was 0.68 eV off (root mean square), where 0.5 was allowed and predicting no change gives 0.70. A change of insulator was 0.69 eV off for electrons, against 0.64, and 0.87 for holes, against 0.92. Without silica, both were about twice as far off as predicting no change. Against internal photoemission, the conduction edges of insulators other than silica lay 0.5 eV too low on silicon, on average, and 0.5 eV too high on germanium. Barriers for holes were 0.7 eV too high on average, and Al₂O₃'s and HfO₂'s on silicon 0.9 to 2.3 eV too high. Nine of the alloy channels weren't compared, SiGe among them. The channel's gap, which the barrier for electrons subtracts, is unchecked, as are the density, the permittivity and the bonds.", "properties": {}}, "caveats": ["The potential feels no long-range field, and it sets where the ions near the interface end up, and so the interface's dipole. Melting eight pairs again in r²SCAN moved their mean barriers by up to 0.7 eV, and the standard errors leave that out.", "A stack has a gap if r²SCAN gives it over 0.3 eV at its one k-point. The others are averaged in, and the mean is unsound if they are the majority.", "By our own rule, a cell is partly crystallised if its cations' strongest Bragg peak is over half a perfect crystal's. Glassy ones have 0.15 to 0.4 of it, and some lie between.", "The hybrid's gaps of these glasses can miss those of real films by about 2 eV either way. Silica's is 9.9 eV against a measured 8.9 (Afanas'ev and Stesmans, 2000)."], "against_photoemission": "This very pair wasn't compared. In the check's Al₂O₃ on Ge, the insulator's conduction edge over the channel's valence edge is 0.58 eV above one group's measured value, and the barrier for holes is 0.48 eV above what follows from that group's gap of the insulator. This design may miss by another amount.", "this_stack": {"electron_barrier_ev": 3.408, "hole_barrier_ev": 2.699, "r2scan_gap_at_one_k_point_ev": 0.438}, "mean_of_all_stacks": {"electron_barrier_ev": 2.862, "hole_barrier_ev": 3.245, "percent_with_a_gap": 90.0}, "partly_crystallised": false, "strongest_bragg_peak_of_the_cations": 0.176, "mean_atom_of_the_channel_faces": {"bonds_to_insulator_anions": 2.062, "bonds_to_insulator_cations": 0.0, "bonds_along_the_face": 0.0, "share_with_under_four_bonds": 0.062}, "largest_force_left_ev_angstrom": 0.443, "quench_ps": 13.8, "structure_from_learned_potential": {"lattice_angstrom": [[11.361, 0.0, 0.0], [0.0, 11.361, 0.0], [0.0, 0.0, 32.107]], "sites_fractional": [["Ge", 0.983, 0.9885, 0.4364], ["Ge", 0.2633, 0.271, 0.451], ["Ge", 0.9807, 0.4906, 0.4384], ["Ge", 0.2768, 0.7702, 0.4343], ["Ge", 0.4951, 0.9873, 0.4474], ["Ge", 0.7738, 0.2783, 0.4363], ["Ge", 0.4639, 0.5048, 0.4482], ["Ge", 0.7867, 0.7626, 0.4418], ["Ge", 0.1297, 0.3739, 0.3995], ["Ge", 0.381, 0.1356, 0.4042], ["Ge", 0.1303, 0.8844, 0.3949], ["Ge", 0.3765, 0.6234, 0.393], ["Ge", 0.6184, 0.3927, 0.4029], ["Ge", 0.8747, 0.1315, 0.3937], ["Ge", 0.6365, 0.8793, 0.4023], ["Ge", 0.8768, 0.6266, 0.3933], ["Ge", 0.0072, 0.2532, 0.3533], ["Ge", 0.2599, 0.011, 0.355], ["Ge", 0.0061, 0.7529, 0.3528], ["Ge", 0.2473, 0.4989, 0.353], ["Ge", 0.5054, 0.2554, 0.3571], ["Ge", 0.7496, 0.0011, 0.3537], ["Ge", 0.5091, 0.7547, 0.3552], ["Ge", 0.7455, 0.5022, 0.3539], ["Ge", 0.125, 0.125, 0.3096], ["Ge", 0.375, 0.375, 0.3096], ["Ge", 0.125, 0.625, 0.3096], ["Ge", 0.375, 0.875, 0.3096], ["Ge", 0.625, 0.125, 0.3096], ["Ge", 0.875, 0.375, 0.3096], ["Ge", 0.625, 0.625, 0.3096], ["Ge", 0.875, 0.875, 0.3096], ["Ge", 0.0, 0.0, 0.2654], ["Ge", 0.25, 0.25, 0.2654], ["Ge", 0.0, 0.5, 0.2654], ["Ge", 0.25, 0.75, 0.2654], ["Ge", 0.5, 0.0, 0.2654], ["Ge", 0.75, 0.25, 0.2654], ["Ge", 0.5, 0.5, 0.2654], ["Ge", 0.75, 0.75, 0.2654], ["Ge", 0.125, 0.375, 0.2211], ["Ge", 0.375, 0.125, 0.2211], ["Ge", 0.125, 0.875, 0.2211], ["Ge", 0.375, 0.625, 0.2211], ["Ge", 0.625, 0.375, 0.2211], ["Ge", 0.875, 0.125, 0.2211], ["Ge", 0.625, 0.875, 0.2211], ["Ge", 0.875, 0.625, 0.2211], ["Ge", 0.0, 0.25, 0.1769], ["Ge", 0.25, 0.0, 0.1769], ["Ge", 0.0, 0.75, 0.1769], ["Ge", 0.25, 0.5, 0.1769], ["Ge", 0.5, 0.25, 0.1769], ["Ge", 0.75, 0.0, 0.1769], ["Ge", 0.5, 0.75, 0.1769], ["Ge", 0.75, 0.5, 0.1769], ["Ge", 0.125, 0.125, 0.1327], ["Ge", 0.375, 0.375, 0.1327], ["Ge", 0.125, 0.625, 0.1327], ["Ge", 0.375, 0.875, 0.1327], ["Ge", 0.625, 0.125, 0.1327], ["Ge", 0.875, 0.375, 0.1327], ["Ge", 0.625, 0.625, 0.1327], ["Ge", 0.875, 0.875, 0.1327], ["Ge", 0.9945, 0.0042, 0.0874], ["Ge", 0.2618, 0.2443, 0.0896], ["Ge", 0.0043, 0.493, 0.0888], ["Ge", 0.2547, 0.7455, 0.0906], ["Ge", 0.5075, 0.9968, 0.0878], ["Ge", 0.7492, 0.2575, 0.086], ["Ge", 0.5015, 0.5, 0.0824], ["Ge", 0.7458, 0.7517, 0.0852], ["Ge", 0.1406, 0.3683, 0.0465], ["Ge", 0.401, 0.1364, 0.0442], ["Ge", 0.1281, 0.8708, 0.0503], ["Ge", 0.3734, 0.6371, 0.0398], ["Ge", 0.6289, 0.3709, 0.0345], ["Ge", 0.8835, 0.1413, 0.0398], ["Ge", 0.6247, 0.8822, 0.0373], ["Ge", 0.8742, 0.6151, 0.0462], ["Ge", 0.0759, 0.2047, 0.9993], ["Ge", 0.2679, 0.9949, 0.014], ["Ge", 0.0236, 0.7249, 0.0076], ["Ge", 0.23, 0.518, 0.0004], ["Ge", 0.5267, 0.2256, 0.9818], ["Ge", 0.7491, 0.0257, 0.9965], ["Ge", 0.4611, 0.7901, 0.9915], ["Ge", 0.7831, 0.4836, 0.994], ["O", 0.4671, 0.2425, 0.6286], ["La", 0.0587, 0.1923, 0.6715], ["La", 0.6231, 0.039, 0.7379], ["O", 0.791, 0.9825, 0.52], ["Al", 0.1246, 0.9872, 0.5967], ["Al", 0.7737, 0.6752, 0.9218], ["Al", 0.472, 0.3185, 0.7631], ["O", 0.4875, 0.8549, 0.682], ["Al", 0.9881, 0.3697, 0.9269], ["La", 0.8152, 0.3007, 0.5994], ["O", 0.3902, 0.6433, 0.6925], ["O", 0.0071, 0.7712, 0.9544], ["O", 0.9077, 0.6348, 0.8988], ["O", 0.55, 0.0817, 0.804], ["O", 0.3977, 0.0657, 0.6638], ["O", 0.2544, 0.8417, 0.6898], ["O", 0.1767, 0.0875, 0.9806], ["O", 0.3453, 0.3931, 0.6687], ["O", 0.2437, 0.3198, 0.8763], ["La", 0.9469, 0.5893, 0.6137], ["O", 0.8895, 0.081, 0.8525], ["O", 0.6451, 0.1641, 0.5553], ["Al", 0.1043, 0.8389, 0.6736], ["Al", 0.8698, 0.9663, 0.8179], ["O", 0.8018, 0.9284, 0.6953], ["La", 0.856, 0.6496, 0.8226], ["Al", 0.1277, 0.5597, 0.7845], ["O", 0.0019, 0.9993, 0.5611], ["O", 0.5628, 0.8494, 0.7681], ["Al", 0.1272, 0.8325, 0.798], ["O", 0.985, 0.5408, 0.7554], ["O", 0.8088, 0.3963, 0.7377], ["Al", 0.2554, 0.3265, 0.9328], ["O", 0.358, 0.2427, 0.7925], ["O", 0.4131, 0.7269, 0.8625], ["O", 0.0727, 0.4784, 0.9008], ["O", 0.0695, 0.9616, 0.6458], ["O", 0.1373, 0.6309, 0.5641], ["O", 0.9707, 0.4325, 0.5724], ["Al", 0.0546, 0.6343, 0.9222], ["O", 0.3834, 0.1355, 0.545], ["Al", 0.4481, 0.7319, 0.651], ["O", 0.221, 0.5746, 0.7368], ["Al", 0.3858, 0.2271, 0.6802], ["O", 0.7867, 0.8319, 0.9285], ["O", 0.2331, 0.5622, 0.8328], ["O", 0.7042, 0.1844, 0.4709], ["O", 0.0383, 0.566, 0.4815], ["O", 0.1103, 0.7148, 0.6404], ["O", 0.1795, 0.7068, 0.9041], ["O", 0.8788, 0.1368, 0.6334], ["Al", 0.9577, 0.3777, 0.771], ["O", 0.8944, 0.4051, 0.967], ["O", 0.7709, 0.9187, 0.6084], ["Al", 0.9406, 0.67, 0.7283], ["O", 0.0622, 0.6926, 0.8041], ["O", 0.5039, 0.4993, 0.8984], ["O", 0.9279, 0.23, 0.7953], ["Al", 0.6994, 0.8638, 0.8834], ["O", 0.802, 0.8486, 0.8431], ["O", 0.9999, 0.9192, 0.7916], ["O", 0.3113, 0.068, 0.8661], ["O", 0.475, 0.2621, 0.8627], ["O", 0.1886, 0.8634, 0.5708], ["O", 0.1871, 0.1251, 0.6043], ["Al", 0.6365, 0.5601, 0.6157], ["Al", 0.7912, 0.0204, 0.6521], ["O", 0.0517, 0.0435, 0.4804], ["O", 0.4005, 0.2729, 0.944], ["Al", 0.3703, 0.948, 0.6971], ["O", 0.0813, 0.4207, 0.8087], ["O", 0.0145, 0.9903, 0.9185], ["O", 0.5008, 0.4999, 0.6048], ["Al", 0.6298, 0.8533, 0.6018], ["Al", 0.5205, 0.0757, 0.5458], ["O", 0.2761, 0.4661, 0.9525], ["O", 0.8366, 0.7536, 0.7565], ["O", 0.4855, 0.6022, 0.4893], ["Al", 0.4069, 0.3851, 0.6161], ["O", 0.6252, 0.7825, 0.5529], ["La", 0.4224, 0.9161, 0.8149], ["Al", 0.7553, 0.13, 0.5189], ["Al", 0.6664, 0.1236, 0.913], ["La", 0.1321, 0.4369, 0.535], ["O", 0.3524, 0.4008, 0.464], ["O", 0.1073, 0.2818, 0.9493], ["O", 0.8048, 0.0847, 0.9378], ["O", 0.0418, 0.2908, 0.7345], ["O", 0.7982, 0.0019, 0.7718], ["O", 0.5313, 0.9778, 0.5924], ["Al", 0.2096, 0.7296, 0.5989], ["O", 0.8864, 0.7703, 0.5553], ["O", 0.7199, 0.5828, 0.9592], ["O", 0.5993, 0.7152, 0.6324], ["Al", 0.3316, 0.2109, 0.847], ["Al", 0.1586, 0.4405, 0.8553], ["O", 0.6903, 0.5757, 0.7826], ["O", 0.215, 0.8485, 0.8438], ["O", 0.9926, 0.0589, 0.7236], ["Al", 0.7504, 0.6971, 0.5401], ["La", 0.0644, 0.7705, 0.5143], ["O", 0.6082, 0.319, 0.7912], ["O", 0.8864, 0.2038, 0.5334], ["Al", 0.033, 0.1546, 0.7651], ["O", 0.9162, 0.851, 0.455], ["O", 0.9372, 0.2626, 0.8922], ["Al", 0.2785, 0.719, 0.7253], ["O", 0.3726, 0.0109, 0.7471], ["Al", 0.9248, 0.1075, 0.9034], ["O", 0.8311, 0.4061, 0.8211], ["Al", 0.5893, 0.2069, 0.8304], ["La", 0.2159, 0.9373, 0.9088], ["Al", 0.0183, 0.1264, 0.5262], ["O", 0.2909, 0.3555, 0.5798], ["O", 0.1012, 0.5996, 0.9808], ["O", 0.7166, 0.4663, 0.6489], ["O", 0.8821, 0.9334, 0.9969], ["O", 0.0213, 0.8007, 0.7167], ["Al", 0.72, 0.4255, 0.7825], ["O", 0.2527, 0.1959, 0.7068], ["La", 0.6474, 0.7136, 0.7325], ["Al", 0.2616, 0.6975, 0.8583], ["O", 0.4401, 0.4588, 0.7484], ["Al", 0.3449, 0.4972, 0.71], ["O", 0.6578, 0.7051, 0.8839], ["O", 0.5251, 0.9804, 0.5012], ["O", 0.2459, 0.7275, 0.4859], ["O", 0.8721, 0.6064, 0.6848], ["Al", 0.5041, 0.3523, 0.9064], ["O", 0.883, 0.3765, 0.4574], ["O", 0.491, 0.7295, 0.9442], ["O", 0.3983, 0.8603, 0.4515], ["Al", 0.8542, 0.2506, 0.8427], ["O", 0.6038, 0.0849, 0.9702], ["O", 0.7562, 0.6815, 0.4861], ["O", 0.4917, 0.2249, 0.7207], ["O", 0.6515, 0.0846, 0.6599], ["Al", 0.8307, 0.4526, 0.6871], ["O", 0.6142, 0.2705, 0.9335], ["O", 0.6189, 0.9913, 0.888], ["Al", 0.9084, 0.9266, 0.7378], ["Al", 0.5104, 0.6517, 0.8971], ["O", 0.3632, 0.7295, 0.6049], ["O", 0.2622, 0.7972, 0.7707], ["Al", 0.2856, 0.1406, 0.7567], ["O", 0.1653, 0.1109, 0.7872], ["O", 0.933, 0.3811, 0.6542], ["Al", 0.5212, 0.0935, 0.6325], ["La", 0.4336, 0.7645, 0.5262], ["O", 0.3417, 0.899, 0.9759], ["O", 0.1396, 0.2226, 0.5308], ["Al", 0.9175, 0.8958, 0.9465], ["Al", 0.2636, 0.2045, 0.5663], ["O", 0.7461, 0.5817, 0.5763], ["Al", 0.8606, 0.9264, 0.5629], ["O", 0.71, 0.211, 0.8637]]}, "structure_after_r2scan": {"lattice_angstrom": [[11.361, 0.0, 0.0], [0.0, 11.361, 0.0], [0.0, 0.0, 32.107]], "sites_fractional": [["Ge", 0.9729, 0.9812, 0.4379], ["Ge", 0.2711, 0.2769, 0.433], ["Ge", 0.9634, 0.4923, 0.4402], ["Ge", 0.2755, 0.7681, 0.4404], ["Ge", 0.4884, 0.979, 0.4498], ["Ge", 0.769, 0.274, 0.4384], ["Ge", 0.4696, 0.491, 0.4462], ["Ge", 0.7729, 0.7588, 0.4438], ["Ge", 0.113, 0.383, 0.3981], ["Ge", 0.3813, 0.1169, 0.401], ["Ge", 0.1268, 0.8792, 0.3986], ["Ge", 0.3748, 0.6253, 0.3964], ["Ge", 0.6215, 0.3867, 0.4017], ["Ge", 0.8684, 0.1277, 0.3955], ["Ge", 0.6282, 0.8778, 0.4039], ["Ge", 0.8652, 0.6273, 0.3938], ["Ge", 0.0015, 0.2469, 0.3531], ["Ge", 0.2515, 0.0021, 0.3541], ["Ge", 0.0036, 0.7493, 0.3539], ["Ge", 0.2489, 0.5006, 0.3535], ["Ge", 0.5033, 0.2532, 0.356], ["Ge", 0.7456, 0.9978, 0.3538], ["Ge", 0.5062, 0.753, 0.3553], ["Ge", 0.7433, 0.4988, 0.3523], ["Ge", 0.125, 0.125, 0.3096], ["Ge", 0.375, 0.375, 0.3096], ["Ge", 0.125, 0.625, 0.3096], ["Ge", 0.375, 0.875, 0.3096], ["Ge", 0.625, 0.125, 0.3096], ["Ge", 0.875, 0.375, 0.3096], ["Ge", 0.625, 0.625, 0.3096], ["Ge", 0.875, 0.875, 0.3096], ["Ge", 0.0, 0.0, 0.2654], ["Ge", 0.25, 0.25, 0.2654], ["Ge", 0.0, 0.5, 0.2654], ["Ge", 0.25, 0.75, 0.2654], ["Ge", 0.5, 0.0, 0.2654], ["Ge", 0.75, 0.25, 0.2654], ["Ge", 0.5, 0.5, 0.2654], ["Ge", 0.75, 0.75, 0.2654], ["Ge", 0.125, 0.375, 0.2211], ["Ge", 0.375, 0.125, 0.2211], ["Ge", 0.125, 0.875, 0.2211], ["Ge", 0.375, 0.625, 0.2211], ["Ge", 0.625, 0.375, 0.2211], ["Ge", 0.875, 0.125, 0.2211], ["Ge", 0.625, 0.875, 0.2211], ["Ge", 0.875, 0.625, 0.2211], ["Ge", 0.0, 0.25, 0.1769], ["Ge", 0.25, 0.0, 0.1769], ["Ge", 0.0, 0.75, 0.1769], ["Ge", 0.25, 0.5, 0.1769], ["Ge", 0.5, 0.25, 0.1769], ["Ge", 0.75, 0.0, 0.1769], ["Ge", 0.5, 0.75, 0.1769], ["Ge", 0.75, 0.5, 0.1769], ["Ge", 0.125, 0.125, 0.1327], ["Ge", 0.375, 0.375, 0.1327], ["Ge", 0.125, 0.625, 0.1327], ["Ge", 0.375, 0.875, 0.1327], ["Ge", 0.625, 0.125, 0.1327], ["Ge", 0.875, 0.375, 0.1327], ["Ge", 0.625, 0.625, 0.1327], ["Ge", 0.875, 0.875, 0.1327], ["Ge", 0.9909, 0.0053, 0.0882], ["Ge", 0.2584, 0.2475, 0.0903], ["Ge", 0.0011, 0.4955, 0.0895], ["Ge", 0.2511, 0.7473, 0.091], ["Ge", 0.5054, 0.9988, 0.0878], ["Ge", 0.747, 0.2597, 0.0866], ["Ge", 0.499, 0.5012, 0.0836], ["Ge", 0.7411, 0.7542, 0.0859], ["Ge", 0.1357, 0.3709, 0.0475], ["Ge", 0.3909, 0.1351, 0.0452], ["Ge", 0.1199, 0.8697, 0.051], ["Ge", 0.3677, 0.6362, 0.0407], ["Ge", 0.6201, 0.3704, 0.0357], ["Ge", 0.878, 0.1418, 0.0414], ["Ge", 0.6189, 0.8835, 0.0364], ["Ge", 0.8679, 0.6164, 0.0477], ["Ge", 0.0646, 0.2102, 0.0021], ["Ge", 0.2564, 0.9961, 0.0163], ["Ge", 0.0146, 0.7242, 0.0092], ["Ge", 0.2216, 0.5194, 0.0012], ["Ge", 0.5116, 0.2267, 0.9846], ["Ge", 0.7449, 0.0308, 0.9974], ["Ge", 0.449, 0.7911, 0.9928], ["Ge", 0.7719, 0.4861, 0.9972], ["O", 0.4377, 0.2421, 0.6296], ["La", 0.0216, 0.1941, 0.6714], ["La", 0.5976, 0.0271, 0.7375], ["O", 0.7633, 0.972, 0.5202], ["Al", 0.0905, 0.9824, 0.5993], ["Al", 0.7556, 0.6751, 0.9251], ["Al", 0.4486, 0.3156, 0.7636], ["O", 0.45, 0.8604, 0.684], ["Al", 0.9691, 0.3683, 0.928], ["La", 0.7768, 0.2917, 0.5961], ["O", 0.3655, 0.6447, 0.6962], ["O", 0.9945, 0.7684, 0.9563], ["O", 0.8886, 0.631, 0.9027], ["O", 0.5256, 0.0726, 0.8059], ["O", 0.3585, 0.0675, 0.6646], ["O", 0.2172, 0.8393, 0.6923], ["O", 0.1611, 0.0913, 0.9851], ["O", 0.3214, 0.3967, 0.6691], ["O", 0.2234, 0.3189, 0.8776], ["La", 0.9138, 0.5811, 0.6169], ["O", 0.8673, 0.079, 0.8538], ["O", 0.6217, 0.1637, 0.558], ["Al", 0.0664, 0.8344, 0.6762], ["Al", 0.8455, 0.9638, 0.8189], ["O", 0.7773, 0.9377, 0.6964], ["La", 0.8242, 0.6456, 0.8254], ["Al", 0.0981, 0.558, 0.7856], ["O", 0.9712, 0.9943, 0.5631], ["O", 0.5301, 0.8399, 0.769], ["Al", 0.0978, 0.8253, 0.8005], ["O", 0.9539, 0.542, 0.7574], ["O", 0.7712, 0.4018, 0.7412], ["Al", 0.2378, 0.3278, 0.9337], ["O", 0.3351, 0.243, 0.7941], ["O", 0.3919, 0.7232, 0.864], ["O", 0.055, 0.4759, 0.9023], ["O", 0.0323, 0.956, 0.6479], ["O", 0.1106, 0.6228, 0.5669], ["O", 0.9382, 0.4252, 0.5744], ["Al", 0.0377, 0.6309, 0.9234], ["O", 0.3541, 0.1372, 0.5467], ["Al", 0.4153, 0.7371, 0.654], ["O", 0.1937, 0.5704, 0.7383], ["Al", 0.3558, 0.2294, 0.6812], ["O", 0.7706, 0.8317, 0.9312], ["O", 0.2099, 0.5588, 0.8334], ["O", 0.6874, 0.1881, 0.4716], ["O", 0.0225, 0.5652, 0.4833], ["O", 0.0744, 0.7063, 0.6449], ["O", 0.1639, 0.7021, 0.9063], ["O", 0.8442, 0.1348, 0.6334], ["Al", 0.9254, 0.3809, 0.7719], ["O", 0.88, 0.4059, 0.9694], ["O", 0.7377, 0.9143, 0.6082], ["Al", 0.8991, 0.6671, 0.7296], ["O", 0.0332, 0.687, 0.8088], ["O", 0.4871, 0.4963, 0.9011], ["O", 0.897, 0.2311, 0.7958], ["Al", 0.6792, 0.8633, 0.8866], ["O", 0.7795, 0.8486, 0.846], ["O", 0.9737, 0.9145, 0.7926], ["O", 0.288, 0.0667, 0.8678], ["O", 0.4531, 0.2541, 0.8656], ["O", 0.152, 0.8552, 0.5754], ["O", 0.1547, 0.12, 0.606], ["Al", 0.5979, 0.5622, 0.6171], ["Al", 0.7565, 0.0181, 0.6511], ["O", 0.0306, 0.0346, 0.4838], ["O", 0.381, 0.2726, 0.9471], ["Al", 0.3311, 0.9507, 0.6983], ["O", 0.0533, 0.4192, 0.81], ["O", 0.9976, 0.9898, 0.9204], ["O", 0.4657, 0.5018, 0.599], ["Al", 0.5952, 0.8534, 0.5997], ["Al", 0.4925, 0.0819, 0.547], ["O", 0.2616, 0.4679, 0.9529], ["O", 0.7901, 0.7357, 0.7594], ["O", 0.4852, 0.5693, 0.4921], ["Al", 0.3771, 0.384, 0.6156], ["O", 0.5936, 0.7751, 0.5517], ["La", 0.3921, 0.913, 0.8139], ["Al", 0.722, 0.1183, 0.5184], ["Al", 0.6472, 0.1236, 0.9162], ["La", 0.0967, 0.428, 0.5367], ["O", 0.3588, 0.3805, 0.4587], ["O", 0.0901, 0.2831, 0.9514], ["O", 0.7889, 0.0877, 0.9408], ["O", 0.0058, 0.2963, 0.7341], ["O", 0.7738, 0.0006, 0.7732], ["O", 0.4978, 0.978, 0.5924], ["Al", 0.1722, 0.7228, 0.6031], ["O", 0.8604, 0.7638, 0.5574], ["O", 0.7042, 0.5898, 0.9651], ["O", 0.5598, 0.7185, 0.6313], ["Al", 0.3091, 0.209, 0.8481], ["Al", 0.1359, 0.4371, 0.8554], ["O", 0.6483, 0.5662, 0.7934], ["O", 0.1895, 0.8432, 0.8457], ["O", 0.9734, 0.0617, 0.7255], ["Al", 0.7247, 0.6919, 0.5415], ["La", 0.0429, 0.765, 0.5164], ["O", 0.5808, 0.3103, 0.7939], ["O", 0.8547, 0.1926, 0.5346], ["Al", 0.0064, 0.1632, 0.7657], ["O", 0.9054, 0.8436, 0.4561], ["O", 0.9168, 0.2607, 0.8938], ["Al", 0.2474, 0.716, 0.7267], ["O", 0.334, 0.0114, 0.7486], ["Al", 0.907, 0.1054, 0.9041], ["O", 0.8042, 0.4045, 0.8247], ["Al", 0.5654, 0.1972, 0.8323], ["La", 0.1993, 0.9335, 0.9098], ["Al", 0.9885, 0.1194, 0.5278], ["O", 0.2569, 0.3513, 0.5818], ["O", 0.089, 0.5976, 0.9838], ["O", 0.6558, 0.4744, 0.6567], ["O", 0.8725, 0.9308, 0.9984], ["O", 0.9788, 0.7996, 0.7189], ["Al", 0.6884, 0.4202, 0.788], ["O", 0.2223, 0.2052, 0.7088], ["La", 0.5999, 0.6839, 0.739], ["Al", 0.2406, 0.6923, 0.8594], ["O", 0.4194, 0.4578, 0.7489], ["Al", 0.3195, 0.496, 0.7115], ["O", 0.6391, 0.7038, 0.8877], ["O", 0.5315, 0.0169, 0.4991], ["O", 0.235, 0.7129, 0.4899], ["O", 0.8331, 0.6021, 0.6864], ["Al", 0.4849, 0.3485, 0.908], ["O", 0.8797, 0.3708, 0.4606], ["O", 0.4698, 0.7267, 0.9457], ["O", 0.3884, 0.8611, 0.4619], ["Al", 0.8303, 0.2488, 0.8444], ["O", 0.5899, 0.087, 0.9745], ["O", 0.7429, 0.6747, 0.4877], ["O", 0.4635, 0.2217, 0.7214], ["O", 0.6149, 0.0757, 0.6603], ["Al", 0.7806, 0.4516, 0.6888], ["O", 0.5959, 0.2714, 0.9364], ["O", 0.599, 0.9897, 0.8936], ["Al", 0.8841, 0.9352, 0.7378], ["Al", 0.4904, 0.6488, 0.8982], ["O", 0.325, 0.7188, 0.6099], ["O", 0.2307, 0.7907, 0.7726], ["Al", 0.2553, 0.1462, 0.758], ["O", 0.1362, 0.1257, 0.7903], ["O", 0.8778, 0.38, 0.6546], ["Al", 0.4838, 0.0894, 0.6336], ["La", 0.4047, 0.6988, 0.5358], ["O", 0.3305, 0.901, 0.9785], ["O", 0.1081, 0.2181, 0.5323], ["Al", 0.9043, 0.8917, 0.948], ["Al", 0.2311, 0.1999, 0.5678], ["O", 0.7145, 0.581, 0.5801], ["Al", 0.8323, 0.9196, 0.5636], ["O", 0.6866, 0.2071, 0.866]]}, "definitions": "The barrier for holes is the channel's valence edge less the insulator's, and that for electrons is the insulator's conduction edge less the channel's. By our own rule, the glass's valence edge passes over one filled level for every 20 anions, which in oxides usually puts it 0.2 to 0.7 eV under the highest, and with nitrogen can put it further. Its conduction edge passes over up to as many empty levels that are spread over fewer than ten atoms.", "run_times": ["r²SCAN and HSE06 on the channel's crystal in our DFT code (8 atoms): 44 s on 16 vCPUs (Intel Xeon).", "melt, quench and vibrations of the glass with PET-MAD, 6 runs (115 atoms): 1,783 to 2,730 s each on 4 vCPUs (AMD EPYC).", "r²SCAN relaxation of the glass in our DFT code, 6 runs (115 atoms): 101 to 402 s each on 16 vCPUs (AMD EPYC, Intel Xeon).", "levels of the glass in our DFT code, once with HSE06 and twice with dielectric-dependent PBE0, 6 runs (115 atoms): 206 to 384 s each on 16 vCPUs (AMD EPYC, Intel Xeon).", "melt and quench of the insulator on the channel with PET-MAD, 10 runs (244 atoms): 980 to 1,365 s each on 16 vCPUs (AMD EPYC).", "r²SCAN relaxation of the stack in our DFT code, 10 runs (244 atoms): 279 to 849 s each on 16 vCPUs (AMD EPYC, Intel Xeon)."]}